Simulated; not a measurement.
{"formula": "LaCoSi", "space_group": "P4/nmm", "property": "plasma frequency and Fermi velocity", "method": {"name": "r²SCAN+rVV10", "program": "The DFT code and BoltzTraP2 26.3.1", "known_error": "In our tests on 28 metals, its plasma frequencies missed the measured ones by 13% in the median and were mostly too high, most of all in the magnets Fe and FeSn, at 1.7 and 2.6 times the measured."}, "notes": ["BoltzTraP2 interpolated the bands from 1015 irreducible k-points. The sums over the Fermi surface are at 300 K, without spin–orbit coupling, averaged over magnetic domains. The plasma frequency is Drude's, unscreened. All electrons are taken to have one mean free path λ, which isn't calculated. Correlations that make electrons heavier are left out.", "These are the figures of the magnetic order that is given, and can change much with that order.", "The remaining notes are on the crystal's structure and ground state.", "r²SCAN+rVV10 can give a metal moments that are too large, or that the real one lacks, and can choose the wrong order."], "caution": "The crystal's structure or ground state is in some doubt; see the notes after the results.", "values": {"plasma_frequency_eV": 2.35, "rms_fermi_velocity_1e5_m_per_s": 3.83, "resistivity_times_mean_free_path_1e-16_ohm_m2": 37.0, "lowest_plasma_frequency_eV": 1.91, "highest_plasma_frequency_eV": 2.54, "resistivity_times_mean_free_path_along_best_axis_1e-16_ohm_m2": 31.6, "resistivity_times_mean_free_path_along_worst_axis_1e-16_ohm_m2": 56.2}, "structure": {"origin_choice": 2, "cell": {"a": 4.048, "c": 7.217}, "sites": [["La", "2c", 0.25, 0.25, 0.3099], ["Co", "2a", 0.75, 0.25, 0], ["Si", "2c", 0.25, 0.25, 0.8405]], "relaxed_in": "r²SCAN+rVV10", "starting_structure": "a calculated one from the Materials Project"}, "ground_state": {"method": "r²SCAN+rVV10", "program": "dft", "energy_above_hull_meV_per_atom": 0, "magnetic_order": "antiferromagnetic", "kind_of_order_is_decided_in_this_method": false}, "notes_on_the_results": {"notes": ["The plasma frequency is 2.54 eV in the ab plane and 1.91 along c, with a root mean square of 2.35.", "The resistivity times λ is 31.6 × 10⁻¹⁶ Ω m² in the ab plane and 56.2 along c, with a harmonic mean of 37.0.", "The remaining notes are on the crystal's structure and ground state.", "Learned potentials relaxed some other structures of this formula and put them higher, and DFT didn't calculate them, so one may still be lower.", "The magnetic order is undecided, since the lowest states are too close to rank with confidence.", "In its magnetic order, a distortion strains the crystal by up to 1.0%, which is averaged out in the structure that is given."]}, "run_times": {"this_property": ["r²SCAN+rVV10 single point with band energies, 8 runs (12 atoms, 400 k-points, spin-polarised): from 22 s (bands at 72 k-points) to 1.9 min (bands at 390 k-points) on 16 vCPUs, summing to 9.5 min.", "BoltzTraP2, band interpolation and Boltzmann transport, 4 runs (12 atoms, 16 bands): from 4 s (72 irreducible k-points) to 7 s (1,015 irreducible k-points) on 4 vCPUs (Intel Xeon), summing to 21 s.", "Together these used 2.6 vCPU-hours."]}}